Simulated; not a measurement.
{"formula": "Ba6Bi2NF", "space_group": "Fm-3m", "property": "electric field gradients and quadrupole couplings", "method": {"name": "r²SCAN+rVV10", "program": "dft", "known_error": "In our tests on 74 crystals, 83 quadrupole couplings of various elements lay typically 10% from the measured ones, and within 25% four times in five, though small ones can be far off."}, "notes": ["The gradients are for atoms at rest. Vzz is the tensor's principal value of largest size. A coupling is the size of eQVzz/h, for the isotope's tabulated quadrupole moment Q (Stone, IAEA, INDC(NDS)-0833, 2021).", "Spin–orbit coupling is left out, which can move the gradients at and beside Bi. In our tests it moved some heavy elements' by next to nothing, and Bi's in Bi₂Se₃ by over half."], "values": {"sites": {"Ba": {"Vzz_1e21_V_per_m2": -11.6, "asymmetry": 0.0, "Vzz_axis": "along ⟨100⟩ (along its bonds to F and N)", "isotope": "137Ba", "quadrupole_coupling_size_MHz": 66.1, "highest_NQR_line_MHz": 33.0}, "Bi": {"Vzz_1e21_V_per_m2": 0.0}, "N": {"Vzz_1e21_V_per_m2": 0.0}, "F": {"Vzz_1e21_V_per_m2": 0.0}}}, "structure": {"cell": {"a": 10.932}, "sites": [["Ba", "24e", 0.2433, 0, 0], ["Bi", "8c", 0.25, 0.25, 0.25], ["N", "4a", 0, 0, 0], ["F", "4b", 0.5, 0.5, 0.5]], "relaxed_in": "r²SCAN+rVV10", "starting_structure": "a calculated one from the Alexandria database"}, "ground_state": {"method": "r²SCAN+rVV10", "program": "dft", "energy_above_hull_meV_per_atom": 56, "magnetic_order": "none"}, "notes_on_the_results": {"notes": ["Among the atoms of Ba, Vzz lies along 3 different directions."]}, "run_times": {"this_property": ["r²SCAN+rVV10 single point with electric field gradients, 2 runs (10 atoms): 12 s (11×11×11 k-mesh) and 14 s (9×9×9 k-mesh) on 16 vCPUs."]}}